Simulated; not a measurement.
{"formula": "HfTe3", "space_group": "P2_1/m", "property": "surface energy and work function", "of": {"face": "(1 0 0)", "termination": "Te, with Hf at 1.64 Å beneath it as cut"}, "method": {"name": "r²SCAN+rVV10 on a slab", "program": "dft", "known_error": "In our r²SCAN tests, work functions were 0.2 eV too low on average and up to 0.7 (37 faces of 16 crystals), and five elements' mean surface energies within 21% of measurement; compounds' are untested."}, "notes": ["The surface stress is rough: in our test on one face of a metal, it went from 0.8 to 1.9 N/m with the mesh and the thickness.", "Layers, chains or molecules can stay where the learned potential left them, with forces under the limit, so the outer atoms' moves are unsure.", "The cut isn't flat, but goes round some atoms.", "The cut breaks 5.0 Hf–Te (3.17 Å) and 5.0 Te–Te (3.06 Å) bonds per nm², for the two new faces together.", "The slab is bare and stoichiometric. A learned potential (PET-OMat) chose its cut and starting positions, from which r²SCAN+rVV10 relaxed it. A reconstruction may have been missed, and no other thickness was tried.", "The values leave out spin–orbit coupling."], "values": {"surface_energy_J_per_m2": 0.36, "work_function_eV": 4.59, "tensile_surface_stress_averaged_over_directions_N_per_m": -0.1, "outer_atoms_move_out_from_slab_middle_A": {"Te": -0.02}}, "structure": {"cell": {"a": 5.891, "b": 3.918, "c": 10.19, "beta": 98.04}, "sites": [["Hf", "2e", 0.2102, 0.25, 0.3334], ["Te", "2e", 0.0718, 0.25, 0.8291], ["Te", "2e", 0.5926, 0.25, 0.8346], ["Te", "2e", 0.7367, 0.25, 0.4487]], "relaxed_in": "r²SCAN+rVV10", "starting_structure": "a calculated one from the Materials Project", "slab": {"atoms": 24, "thickness_A": 17.5, "surface_cell": {"a": 3.92, "b": 10.19, "gamma": 90.0}}}, "ground_state": {"method": "r²SCAN+rVV10", "program": "dft", "energy_above_hull_meV_per_atom": 13, "magnetic_order": "none"}, "notes_on_the_results": {"notes": ["Another cut of this face gives 0.33 J/m²."]}, "run_times": {"this_property": ["The learned potential PET-OMat, first guess at the structure, which DFT may not use (8 atoms): 9 s on 4 vCPUs (AMD EPYC).", "The learned potential PET-OMat, screening and relaxations of candidate slabs, 3 runs (at most 112 atoms): from 30 s (1 face) to 2.1 min (14 faces) on 16 vCPUs, summing to 3.1 min.", "r²SCAN+rVV10 relaxation in a fixed cell, 4 runs (cell with vacuum): from 67 s (16 atoms, 70 k-points, 4 steps) to 8.3 min (24 atoms, 40 k-points, 7 steps) on 16 vCPUs, summing to 22 min.", "r²SCAN+rVV10 single point, 7 runs: from 25 s (8 atoms, 1,008 k-points) to 80 s (24 atoms, 84 k-points, cell with vacuum) on 16 vCPUs (AMD EPYC), summing to 5.7 min.", "Together these used 8.3 vCPU-hours.", "These runs were for 4 cuts of its faces together."]}}